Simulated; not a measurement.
{"formula": "Y2Zr2O7", "space_group": "P2_1", "property": "band gap", "method": {"name": "HSE06, without phonons or spin–orbit coupling, but for the values that name the coupling", "program": "dft", "known_error": "In our tests on crystals other than halides to which it gave 4 to 6 eV, HSE06 missed 14 measured band gaps by 0.4 eV on average, nearly always too narrow, and 28 edges of absorption by as much, either way."}, "notes": ["HSE06's band edges were sought on its k-mesh, at points where the ground state's bands lie at or near their edges, and where its own levels pointed to a narrower gap. So a place that symmetry doesn't fix is usually taken from those bands, and is only rough.", "Coordinates of k are in the reciprocal axes of the conventional cell."], "caution": "The crystal's structure or ground state is in some doubt; see the notes after the results.", "values": {"band_gap_eV": 5.8, "gap_type": "indirect", "valence_top_at": "near k = (0.2, 0.02, −0.08)", "conduction_bottom_at": "near k = (0, 0.39, 0)", "least_direct_gap_eV": 5.86, "least_direct_gap_at": "near k = (0, 0.39, 0.11)", "band_gap_with_spin_orbit_eV": 5.79}, "structure": {"cell": {"a": 7.796, "b": 5.495, "c": 13.676, "beta": 98.46}, "sites": [["Y", "2a", 0.1366, 0, 0.0598], ["Y", "2a", 0.2391, 0.4514, 0.4284], ["Y", "2a", 0.2865, 0.9176, 0.6333], ["Y", "2a", 0.3617, 0.4366, 0.8971], ["Zr", "2a", 0.0262, 0.4363, 0.619], ["Zr", "2a", 0.0742, 0.9402, 0.8196], ["Zr", "2a", 0.4105, 0.4514, 0.1727], ["Zr", "2a", 0.4674, 0.9383, 0.3727], ["O", "2a", 0.0061, 0.5957, 0.3252], ["O", "2a", 0.0728, 0.7252, 0.5219], ["O", "2a", 0.0778, 0.225, 0.9168], ["O", "2a", 0.1369, 0.641, 0.7295], ["O", "2a", 0.154, 0.7196, 0.9342], ["O", "2a", 0.1698, 0.3092, 0.1741], ["O", "2a", 0.223, 0.0561, 0.3845], ["O", "2a", 0.2718, 0.3111, 0.586], ["O", "2a", 0.323, 0.0773, 0.7978], ["O", "2a", 0.3649, 0.7858, 0.1245], ["O", "2a", 0.416, 0.5885, 0.3269], ["O", "2a", 0.424, 0.2525, 0.0475], ["O", "2a", 0.4423, 0.7196, 0.5245], ["O", "2a", 0.474, 0.6479, 0.735]], "relaxed_in": "r²SCAN", "starting_structure": "a calculated one from the Materials Project"}, "ground_state": {"method": "r²SCAN", "program": "dft", "energy_above_hull_meV_per_atom": 71, "band_gap_eV": 4.75, "magnetic_order": "none"}, "notes_on_the_results": {"notes": ["The gap with spin–orbit coupling is HSE06's, less the 0.01 eV that the coupling takes from the gap in r²SCAN on this structure.", "The remaining notes are on the crystal's structure and ground state.", "Another structure of this formula, one from the Materials Project in space group Fd-3m, lies 16 meV per atom below the crystal."]}, "run_times": {"this_property": ["HSE06 single point with band energies (44 atoms, 12 k-points, bands at 11 k-points): 94 s on 16 vCPUs (AMD EPYC).", "r²SCAN+SOC single point with band energies (44 atoms, 18 k-points, with a search for the band edges over many further k-points): 4.8 min on 16 vCPUs (AMD EPYC).", "Together these used 1.7 vCPU-hours.", "Of these, the runs added for a study of the band edges with spin–orbit coupling (methods run: r²SCAN+SOC) used 77 vCPU-minutes.", "A calculation may also rest on runs that weren't added for it."]}}